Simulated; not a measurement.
{"formula": "Cs2Cd3SiAs4", "space_group": "C222", "property": "band gap", "method": {"name": "HSE06, without phonons or spin–orbit coupling, but for the values that name the coupling", "program": "dft", "known_error": "In our tests on 150 semiconductors to which it gave 1 to 4 eV, HSE06 missed the measured gap by 0.3 eV on average, and was up to about 1 eV too narrow in ionic ones."}, "notes": ["Coordinates of k are in the reciprocal axes of the conventional cell."], "values": {"band_gap_eV": 1.0, "gap_type": "indirect", "valence_top_at": "zone-boundary point k = (0.5, 0.5, 0.5)", "conduction_bottom_at": "Γ", "least_direct_gap_eV": 1.05, "least_direct_gap_at": "Γ", "band_gap_with_spin_orbit_eV": 0.99}, "structure": {"cell": {"a": 6.192, "b": 14.949, "c": 6.134}, "sites": [["Cs", "4k", 0.25, 0.25, 0.2304], ["Cd", "2a", 0, 0, 0], ["Cd", "2b", 0, 0.5, 0], ["Cd", "2c", 0.5, 0, 0.5], ["Si", "2d", 0, 0, 0.5], ["As", "8l", 0.2176, 0.104, 0.716]], "relaxed_in": "r²SCAN+rVV10", "starting_structure": "a calculated one, made by putting other elements into a structure from the Materials Project or the Crystallography Open Database and relaxing it with the learned potential PET-OMat"}, "ground_state": {"method": "r²SCAN+rVV10", "program": "dft", "energy_above_hull_meV_per_atom": 16, "band_gap_eV": 0.64, "magnetic_order": "none"}, "notes_on_the_results": {"notes": ["The gap with spin–orbit coupling is HSE06's, less the 0.01 eV that the coupling takes from the gap in r²SCAN on this structure."]}, "run_times": {"this_property": ["HSE06 single point with band energies (10 atoms, 75 k-points, bands at 4 k-points): 1.8 min on 16 vCPUs (Intel Xeon).", "r²SCAN single point, 2 runs (10 atoms): 15 s (36 k-points) and 40 s (144 k-points) on 4 vCPUs (Intel Xeon).", "r²SCAN single point with band energies (10 atoms, 90 k-points, bands at 97 k-points): 28 s on 16 vCPUs (Intel Xeon).", "r²SCAN single point with band energies (10 atoms, 90 k-points, bands at 14 k-points): 36 s on 4 vCPUs (Intel Xeon).", "r²SCAN+SOC single point with band energies (10 atoms, 75 k-points, with a search for the band edges over many further k-points): 74 s on 16 vCPUs (Intel Xeon).", "Together these used 62 vCPU-minutes.", "Of these, the runs added for a study of the band edges with spin–orbit coupling (methods run: r²SCAN, r²SCAN+SOC) used 33 vCPU-minutes.", "A calculation may also rest on runs that weren't added for it."]}}